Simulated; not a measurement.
{"property": "XPS core-level shifts at a defect", "host": "α-Al₂O₃", "formula": "Al2O3", "space_group": "R-3c", "defect": "Ni on a site of Al", "symbol": "Ni_Al(+1)", "charge": 1, "series": ["Core-level shifts of Ni in α-Al₂O₃", "Core-level shifts of the host's atoms around a guest on a site of Al in α-Al₂O₃"], "method": "Every value is calculated by DFT, and not measured, in the plane-wave PAW program VASP 6.6.1. The cell has 190 sites, on a lattice from r²SCAN in our DFT code, with one mean-value k-point, a cutoff of 410 eV, a finer grid for the density than usual and the PAW files Al_GW, Ni and O. The start is the lowest state of this charge in an earlier search of many sites, shapes and spins, in r²SCAN and HSE06. Its relaxation is in the meta-GGA r²SCAN, as a closed shell. That state's bonds, charges and core levels are used to choose at most three atoms, within 5.5 Å of the defect. On that structure, r²SCAN, the screened hybrid HSE06 and the GGA PBEsol give each one's binding energy as the difference of two total energies (ΔSCF), without and with a whole core hole. Its electron leaves the cell, the valence electrons relax, and the atoms and the other core electrons are held. The hole has no spin, and there is no spin–orbit coupling. Such an energy holds a constant of the PAW file, so only its shift is given, from a reference in the same supercell. Our own code aligns each cell with the perfect one by its far atoms' core levels, and takes out the potential of a charged defect's images, as Kumagai and Oba's point charges (Phys. Rev. B 89, 195205) in the crystal's calculated static permittivity. Bader charges are from critic2, with the smooth valence density summed in the whole density's basins, so they can differ from all-electron ones. The warm-ups start from neutral atoms' density, which in a charged cell draws a harmless warning from VASP's mixer (BRMIX).", "definitions": "A positive shift is to a higher binding energy. It's that between two peaks of one sample, with one Fermi level, in the limit of few defects. A defect that moves the Fermi level also moves all the peaks together, which isn't counted. A charged defect's own potential is counted, with no screening by free carriers or by a nearby defect of the other sign. The initial-state part is from the Kohn–Sham core level in the ground state, and the screening part is the rest, which is negative where the electrons screen the hole better than at the reference. The final state is the one that an SCF with a closed shell reached, and there are no satellites, widths or intensities. Few atoms lie beside a dilute defect, so a shift doesn't show that its peak could be seen. A small v is a vacancy.", "lab_check": "This method missed its lab check, whose mark was a mean miss of 25%. On 36 shifts of a host's atom with one or two known bonds changed, r²SCAN's mean miss was 0.63 eV, or 56% of the measured shifts' mean size (59% in HSE06 and 52% in PBEsol). Of the 34 that were measured at 0.3 eV or more, it gave 33 the right sign and 1 almost no shift, but it gave the smaller shift of Si–H in silicon the wrong sign. All are lines of O, C, Si, Ge or As, so no metal's line was checked, and none was measured at a lone defect in a bulk crystal. They are of the same bond at a surface, at an interface or in a film, where its strain, screening and charge differ. Our shift was too large in 13 of the 14 where our defect was charged (mostly O–H), and too small in 15 of the 22 where it was neutral. On 6 shifts between two forms of a guest, mostly in heavily doped or implanted samples, r²SCAN's mean miss was 2.55 eV (89%), with every sign right. Most of that miss is from two shifts in SiO₂ between forms of opposite charge, which it made about 2.5 times too large.", "known_error": "In our tests in r²SCAN, a cell about twice as large moved 35 shifts at 16 charged defects by a mean 0.02 eV (1.5% of their mean size) and at most 0.08, and 12 shifts at 6 neutral ones by a mean 0.04 eV (6%) and at most 0.15, at a deep defect in silicon. A cutoff of 600 eV with harder PAW files for the light elements moved 20 shifts by a mean 0.01 eV (0.7%). Like atoms' core levels in the perfect cells differ by up to 0.04 eV, and mostly by under 0.01, so a shift of under 0.1 eV means little. Searching 47 defects again, with three times the random moves, found a state that was over 0.1 eV lower at 5 of their 154 stable charges (3%), all in oxides.", "lines": [{"line": "Ni 2p", "atom": "Ni1", "which": "the defect's own Ni", "neighbours_in_r²SCAN": "6 O at 1.88 to 1.90 Å", "Bader_charge_in_r²SCAN_e": 1.46, "against": "the line of Ni_i(0) in the same crystal", "note": "With the hole the lowest empty level lies only 0.16 eV in r²SCAN and 0.14 eV in PBEsol above the highest filled one, at this k-point, and the far atoms feel only part of the charge that they do of a hole in the perfect crystal (62% in r²SCAN and 56% in PBEsol). So some charge may have fallen towards that hole, or another final state may lie close by, and this shift is less sure.", "shift_eV": {"r²SCAN": 7.74, "HSE06": 9.09, "PBEsol": 6.73}, "agreement_between_methods": "The three methods agree on the sign. They span 2.36 eV, or 30% of their mean size.", "parts_in_r²SCAN_eV": {"initial_state": 9.29, "screening": -1.55}, "alignment_and_images_included_in_r²SCAN_eV": 0.24, "reference_sites_in_r²SCAN": [{"neighbours": "4 O at 1.83 to 2.24 Å and 3 Al at 2.15 to 2.28 Å", "Bader_charge_e": -0.14}]}, {"line": "O 1s", "atom": "O4", "which": "the O whose bonds the defect changes most, or one of several such, which is on or near a site of its own, 1.9 Å from the nearest part of the defect", "neighbours_in_r²SCAN": "1 Ni at 1.88 Å and 3 Al at 1.88 to 2.03 Å", "Bader_charge_in_r²SCAN_e": -1.39, "against": "the line of O in the perfect crystal", "shift_eV": {"r²SCAN": 0.26, "HSE06": 0.38, "PBEsol": 0.24}, "agreement_between_methods": "The three methods agree on the sign. They span 0.14 eV, or 48% of their mean size.", "parts_in_r²SCAN_eV": {"initial_state": 1.22, "screening": -0.96}, "alignment_and_images_included_in_r²SCAN_eV": 0.33, "reference_sites_in_r²SCAN": [{"neighbours": "4 Al at 1.86 to 1.97 Å", "Bader_charge_e": -1.68}]}, {"line": "O 1s", "atom": "O5", "which": "of the O at and around the defect, the one with the largest initial-state shift, which is on or near a site of its own, 1.9 Å from the nearest part of the defect", "neighbours_in_r²SCAN": "3 Al at 1.88 to 2.00 Å and 1 Ni at 1.90 Å", "Bader_charge_in_r²SCAN_e": -1.4, "against": "the line of O in the perfect crystal", "shift_eV": {"r²SCAN": 0.54, "HSE06": 0.68, "PBEsol": 0.5}, "agreement_between_methods": "The three methods agree on the sign. They span 0.18 eV, or 31% of their mean size.", "parts_in_r²SCAN_eV": {"initial_state": 1.52, "screening": -0.98}, "alignment_and_images_included_in_r²SCAN_eV": 0.33, "reference_sites_in_r²SCAN": [{"neighbours": "4 Al at 1.86 to 1.97 Å", "Bader_charge_e": -1.68}]}], "structure_in_r²SCAN": {"shape": "One Ni lies on a 6-fold site of Al, with 6 O at 1.88 to 1.90 Å.", "largest_force_eV_per_Å": 0.03, "triplet_above_the_closed_shell_at_this_structure_and_k_point_eV": 1.41, "nearest_and_most_shifted_atoms": {"columns": "atom, x, y and z (Å from the defect's middle), Bader charge (e), and initial-state shift (eV; Al 2p, Ni 2p and O 1s) from its own site in the perfect crystal, or for one of the defect's own atoms from its reference", "rows": ["Ni1 0.000 0.000 0.000 +1.46 +9.29", "O2 1.648 -0.098 0.907 -1.39 +1.21", "O3 -0.909 -1.378 0.907 -1.39 +1.22", "O4 -0.739 1.477 0.907 -1.39 +1.22", "O5 0.710 1.263 -1.234 -1.40 +1.52", "O6 0.738 -1.246 -1.234 -1.40 +1.52", "O7 -1.449 -0.016 -1.234 -1.40 +1.52", "Al8 0.000 0.000 -2.617 +2.52 +0.58", "Al9 -0.009 2.770 -0.370 +2.52 +0.40", "Al10 2.403 -1.377 -0.370 +2.52 +0.40", "Al11 -2.395 -1.393 -0.370 +2.52 +0.40", "O12 1.449 2.748 0.938 -1.68 +0.37", "O13 1.655 -2.629 0.938 -1.68 +0.37", "O14 -3.104 -0.119 0.938 -1.68 +0.37", "Al15 2.377 1.393 1.787 +2.52 +0.36", "Al16 0.017 -2.755 1.787 +2.52 +0.36", "Al17 -2.393 1.410 -2.081 +2.52 +0.45"]}, "references": {"Ni_i(0)": "One Ni lies between the sites, with 4 O at 1.83 to 2.24 Å and 3 Al at 2.15 to 2.28 Å."}, "primitive_cell_Å": ["-4.7596 0.0000 0.0000", "2.3798 -4.1219 0.0000", "-2.3798 1.3740 4.3321"], "supercell_matrix": [[-2, -3, -1], [0, 2, -1], [3, 0, -1]], "nearest_image_Å": 12.7}, "run_times": ["r²SCAN relaxation in VASP, with core levels and a triplet's single point, 2 runs (190 to 191 atoms): 906 to 990 s each on 16 vCPUs (AMD EPYC, Intel Xeon).", "r²SCAN relaxation of the perfect cell in VASP, with core levels (190 atoms): 185 s on 16 vCPUs (Intel Xeon).", "r²SCAN single point in VASP, and its Bader charges in critic2, 3 runs (190 to 191 atoms): 443 to 679 s each on 16 vCPUs (AMD EPYC).", "r²SCAN single points without a core hole and with each, in VASP, from a semilocal warm-up, 3 runs (190 to 191 atoms): 408 to 1,933 s each on 16 vCPUs (AMD EPYC).", "HSE06 single point without a core hole, in VASP, from a semilocal warm-up, 3 runs (190 to 191 atoms): 898 to 1,360 s each on 16 vCPUs (AMD EPYC).", "HSE06 single point with a core hole, in VASP, from a semilocal warm-up, 5 runs (190 to 191 atoms): 808 to 1,908 s each on 16 vCPUs (AMD EPYC, Intel Xeon).", "PBEsol single points without a core hole and with each, in VASP, from a semilocal warm-up, 3 runs (190 to 191 atoms): 363 to 1,189 s each on 16 vCPUs (AMD EPYC, Intel Xeon).", "PBEsol single point without a core hole, in VASP, from a semilocal warm-up (190 atoms): 137 s on 16 vCPUs (AMD EPYC)."]}